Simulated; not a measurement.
{"formula": "YTiIrO6", "space_group": "C2/c", "property": "effective masses", "method": {"name": "r²SCAN without spin–orbit coupling or phonons, as the bare bands' conductivity masses, averaged over each edge's carriers at 300 K", "program": "The DFT code and BoltzTraP2 26.3.1"}, "notes": ["A carrier's mass is the harmonic mean over directions.", "The distance to the next band is the least at one k-point, among the states within 0.1 eV of the edge.", "Spin–orbit coupling on its heavy atoms can change the masses markedly.", "The moments are held in their order, which a real crystal may have lost at 300 K. Another order, even of nearly the same energy, can halve or double a heavy mass.", "Values are capped at 50 mₑ. A heavier mass is only rough, and the interpolation's noise can make it far too light.", "Coordinates of k are in the reciprocal axes of the conventional cell.", "The remaining notes are on the crystal's structure and ground state.", "The magnetic orders were compared without spin–orbit coupling, which is strong on Ir, and can change which is lowest.", "r²SCAN can choose the wrong magnetic order, or give one to a crystal that really has none."], "caution": "Some of these results are doubtful; see the notes after them.", "structure": {"cell": {"a": 5.071, "b": 8.853, "c": 9.848, "beta": 91.01}, "sites": [["Y", "4a", 0, 0, 0], ["Ti", "4e", 0, 0.3454, 0.25], ["Ir", "4e", 0, 0.6651, 0.25], ["O", "8f", 0.1398, 0.4994, 0.1351], ["O", "8f", 0.1779, 0.1758, 0.6425], ["O", "8f", 0.1813, 0.1772, 0.1437]], "relaxed_in": "r²SCAN", "starting_structure": "a calculated one from the Alexandria database"}, "values": {"electron_mass_mₑ": 6.9, "electron_masses_by_direction_mₑ": {"along b": 4.5, "along a": 5.1, "along c": "over 50"}, "electron_density_of_states_mass_mₑ": 6.1, "effective_density_of_conduction_states_at_300_K_per_cm3": 3.8e+20, "conduction_bottom_at": "zone-boundary point k = (0, 1, 0)", "distance_to_the_next_conduction_band_of_its_spin_eV": 0.11, "hole_mass_mₑ": 7.2, "hole_masses_by_direction_mₑ": {"at 2° from [10−1]": 5.1, "along b": 6.4, "at 29° from the normal to the bc plane": 15}, "hole_density_of_states_mass_mₑ": 8.7, "effective_density_of_valence_states_at_300_K_per_cm3": 6.5e+20, "valence_top_at": "near k = (0.56, 0, −0.38)", "distance_to_the_next_valence_band_of_its_spin_eV": 0.25}, "ground_state": {"method": "r²SCAN", "program": "dft", "energy_above_hull_meV_per_atom": 64, "magnetic_order": "antiferromagnetic"}, "notes_on_the_results": {"notes": ["Electrons, whose edge lies at the zone-boundary point k = (0, 1, 0): 4.49 mₑ along b, 5.11 along a and 74 along c, with a harmonic mean of 6.94. Their density-of-states mass, with all bands and valleys, is 6.10 mₑ. At the edge's own wavevector, the next band of its spin lies 0.24 eV higher. Among the states within 0.1 eV of the edge, that vertical distance falls to about 0.11 eV.", "The gap of these bands, 0.42 eV, is well under HSE06's, 1.59, but HSE06 can overstate the gaps of such compounds, so either may be the nearer.", "The real crystal may be a metal, without these band edges.", "The remaining notes are on the crystal's structure and ground state.", "The crystal's relaxation began in space group P-31c with 18 atoms in the primitive cell, and didn't keep that symmetry.", "Without a U, the gap in r²SCAN of a compound with moments on an open d shell can be several times too narrow.", "By the formula's charges, its Ir has four 5d electrons, and in an octahedron spin–orbit coupling usually leaves such an ion with no moment (J = 0). So the real crystal may well have no moments on Ir, and no order of them. In our tests K₂OsBr₆ and Ba₂YIrO₆ kept their moments even with the coupling, though both are really non-magnetic (Warzanowski et al., doi:10.1103/PhysRevB.108.125120, 2023; and Hammerath et al., arXiv:1707.06027, 2017)."], "on_the_method": {"known_error": "We have no test on magnets or on bands as narrow as its electrons' and holes', whose masses depend strongly on the functional, and whose real carriers often hop as small polarons."}}, "run_times": {"this_property": ["r²SCAN single point with band energies, 4 runs (18 atoms, 180 k-points, spin-polarised): from 32 s (bands at 78 k-points) to 91 s (bands at 320 k-points) on 16 vCPUs (AMD EPYC), summing to 4.3 min.", "BoltzTraP2, band interpolation and Boltzmann transport (18 atoms, 10 bands, 327 irreducible k-points): 6 s on 4 vCPUs (AMD EPYC).", "Together these used 70 vCPU-minutes."]}}